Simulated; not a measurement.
{"formula": "CaMo2O7", "space_group": "P2_1", "property": "spontaneous polarisation and its reversal", "method": {"name": "r²SCAN, by the Berry phase along a path from a relaxed non-polar structure, at 0 K", "program": "The DFT code, with our own scripts for that structure, the path, the branch and the barrier", "known_error": "No measurement tests this route's polarisation, but those of 22 ferroelectric phases were typically 28% from the measured ones in our tests."}, "notes": ["The polarisation by this route is the change from the reference, a non-polar structure halfway to the reversed crystal, on the one branch that the Berry phase follows over 11 points of a path from there to the crystal, which are interpolated and not relaxed. It is the charge that this route carries, and one that moves other atoms, or turns whole molecules, can give another size or the opposite sign.", "The reference was relaxed with its symmetry held, and is given with its own axes, origin and order of sites.", "The ideal field comes from the path's steepest slope of the energy against the polarisation, with the whole crystal turning over at once. Real crystals switch at far lower fields, by moving the walls between domains, if they don't break down first.", "Of six far references that were found, DFT was given only the one that a learned potential, PET-OMat, chose after relaxing each itself. No value here is the potential's.", "References were sought only in the crystal's primitive cell. An antipolar order that needs a larger cell wasn't tried, and could lie far lower, even below the crystal.", "The search can miss a real ferroelectric, as in our tests it did NaNO₂, which reverses by turning its groups.", "The remaining notes are on the crystal's structure and ground state.", "In a wide-gap oxide of Ti, V, Nb, Ta, Mo or W, the gap in r²SCAN is typically 0 to 15% below the measured edge of absorption, by our tests."], "caution": "Some of these results are doubtful; see the notes after them.", "values": {"spontaneous_polarisation_μC_per_cm2": null, "switching_barrier_upper_bound_meV_per_atom": 26.5, "polar_well_depth_upper_bound_meV_per_atom": 10.3, "ideal_switching_field_upper_bound_MV_per_cm": 170, "polarisation_by_this_route_μC_per_cm2": 3.6, "its_components_along_the_axes_μC_per_cm2": {"b": -3.6}, "quanta_between_branches_μC_per_cm2": {"b": 31.7}, "shifts_along_the_polarisation_Å": {"Ca": 0.44, "Mo1": -0.36, "Mo2": 0.37, "O1": 0.1, "O2": -0.86, "O3": 0.44, "O4": 0.43, "O5": -0.71, "O6": 0.51, "O7": 0.09}, "reference_band_gap_eV": 3.91, "reference_energy_above_the_crystal_meV_per_atom": 10.3, "reference_structure": {"space_group": "P2_1/m", "cell": {"a": 6.8, "b": 7.369, "c": 6.909, "beta": 99.06}, "sites": [["Ca", "2e", 0.084, 0.25, 0.1264], ["Mo", "2e", 0.5588, 0.25, 0.2458], ["Mo", "2e", 0.9507, 0.25, 0.6483], ["O", "2e", 0.1092, 0.25, 0.4743], ["O", "2e", 0.6922, 0.25, 0.5117], ["O", "2e", 0.7393, 0.25, 0.0938], ["O", "4f", 0.0074, 0.0656, 0.8053], ["O", "4f", 0.3975, 0.0689, 0.1947]]}}, "structure": {"cell": {"a": 6.99, "b": 7.333, "c": 7.359, "beta": 100.93}, "sites": [["Ca", "2a", 0.1264, 0, 0.0391], ["Mo", "2a", 0.2429, 0.1082, 0.5648], ["Mo", "2a", 0.3541, 0.5095, 0.0878], ["O", "2a", 0.1019, 0.0457, 0.7267], ["O", "2a", 0.1699, 0.9959, 0.3533], ["O", "2a", 0.1865, 0.6843, 0.012], ["O", "2a", 0.2056, 0.3163, 0.0663], ["O", "2a", 0.2274, 0.3369, 0.5315], ["O", "2a", 0.4765, 0.9905, 0.0546], ["O", "2a", 0.4925, 0.548, 0.3247]], "relaxed_in": "r²SCAN", "starting_structure": "a calculated one from the Alexandria database"}, "ground_state": {"method": "r²SCAN", "program": "dft", "energy_above_hull_meV_per_atom": 98, "magnetic_order": "none"}, "notes_on_the_results": {"notes": ["The polarisation is given as this route's and not as the crystal's, since only long routes were found, and those can differ widely in the charge that they carry.", "The shifts of the crystal's sites run from the reference to the crystal, and are measured from the mean of the O atoms. The largest shift in any direction is 1.20 Å, of O.", "The path has a hump, 47% of the way from the crystal to the reference. It may be far smaller or absent on a better path, and another route could be easier. Without the hump, the barrier would be the reference's own height.", "The path has a gap at every point that was calculated.", "The search found only far references, which take a large shear, or a shift of over 1.2 Å for some atom or 0.56 Å as a root mean square. A real crystal may well not switch by so long a route."]}, "run_times": {"this_property": ["The learned potential PET-OMat, screening of polarisation-switching paths (20 atoms, 6 paths): 27 s on 4 vCPUs (Intel Xeon).", "r²SCAN relaxation, 2 runs (20 atoms): 8 s (36 k-points, 2 steps) and 15 s (24 k-points, 10 steps) on 16 vCPUs (AMD EPYC).", "r²SCAN single point (20 atoms, 120 k-points): 11 s on 16 vCPUs (AMD EPYC).", "r²SCAN single point with band energies, 3 runs (20 atoms, 36 k-points): from 9 s (bands at 26 k-points) to 15 s (bands at 90 k-points) on 16 vCPUs (AMD EPYC), summing to 35 s.", "r²SCAN single point with Berry-phase polarisation, 11 runs (20 atoms, 4×4×4 k-mesh): 29 to 35 s each on 4 vCPUs (AMD EPYC), summing to 5.9 min.", "Together these used 44 vCPU-minutes."]}}